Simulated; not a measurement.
{"formula": "Y2NiPt3Si4", "space_group": "P-4m2", "property": "pair of antisites", "of": {"defect": "Ni and Pt on each other's sites", "charge": 0}, "method": {"name": "r²SCAN supercell, relaxed in a fixed cell", "program": "dft", "known_error": "It wasn't checked against measurement; in our tests larger cells changed it by up to 0.52 eV, and may change it by more where the two atoms aren't neighbours or leave their sites."}, "notes": ["Two nearby atoms of unlike elements, from among Ni, Pt, Si and Y, were exchanged in a supercell of 80 atoms that repeats every 11.6 Å, and all atoms were relaxed in the fixed cell.", "An element's sites are numbered in the order in which the structure lists them.", "The values leave out spin–orbit coupling."], "values": {"energy_to_exchange_two_nearby_atoms_eV": -0.1}, "structure": {"cell": {"a": 4.1, "c": 9.906}, "sites": [["Y", "2g", 0, 0.5, 0.2456], ["Ni", "1a", 0, 0, 0], ["Pt", "1b", 0.5, 0.5, 0], ["Pt", "2g", 0, 0.5, 0.6289], ["Si", "1c", 0.5, 0.5, 0.5], ["Si", "1d", 0, 0, 0.5], ["Si", "2g", 0, 0.5, 0.8724]], "relaxed_in": "r²SCAN", "starting_structure": "a calculated one from the Alexandria database"}, "ground_state": {"method": "r²SCAN", "program": "dft", "energy_above_hull_meV_per_atom": 2, "magnetic_order": "none"}, "notes_on_the_results": {"notes": ["The cheapest pair that stays exchanged is Ni–Pt2 (4.21 Å), whose exchange takes −0.10 eV. Since that is below zero, the crystal is lower with some atoms exchanged than in this order.", "The mean distance to the atoms that were nearest to each site goes from 2.41 to 2.51 Å with Pt on Ni's site (4 Si) and from 2.41 to 2.28 Å with Ni on Pt2's site (5 Si).", "A learned potential (PET-OMat) gave DFT its first guesses, and found no other low minimum by pushing the atoms around this pair, leaving aside any in which it goes back. Also relaxed: Ni–Pt1 (2.90 Å), 0.11 eV higher; Ni–Y (5.19 Å), 5.35 eV higher; Si2–Y (5.23 Å), 5.39 eV higher; Si1–Y (5.23 Å), 5.87 eV higher. Part of that comparison is only on the relaxation's coarser k-points. Ni–Y (3.18 Å), Si2–Y (3.25 Å), Si1–Y (3.25 Å) and Pt2–Y (3.15 Å) don't count, since on relaxing one of the two atoms goes back to its own site. Further pairs were relaxed only with that potential, which puts Pt2–Si2 (2.41 Å), Ni–Si2 (4.95 Å), Pt2–Si1 (2.41 Å) and 9 more higher, though it can misrank them."]}, "run_times": {"this_property": ["The learned potential PET-OMat, relaxations of a supercell with an antisite pair, 2 runs (80 atoms): 54 s (17 defect positions) and 57 s (4 defect positions) on 16 vCPUs.", "r²SCAN relaxation in a fixed cell, 11 runs (80 atoms, 16 k-points): from 45 s (4 steps) to 3.8 min (14 steps) on 16 vCPUs (AMD EPYC), summing to 25 min.", "r²SCAN single point, 22 runs (80 atoms): from 73 s (16 k-points, spin-polarised) to 6.2 min (5×5×5 k-mesh) on 16 vCPUs, summing to 59 min.", "r²SCAN single point, 2 runs (10 atoms): 10 s (128 k-points) and 32 s (1,000 k-points) on 4 vCPUs (AMD EPYC).", "Together these used 23 vCPU-hours.", "Its runs, timed or not, include those on the perfect crystal."]}}